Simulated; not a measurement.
{"formula": "ZnMn2O4", "space_group": "I4_1/a", "property": "electric field gradients and quadrupole couplings", "method": {"name": "r²SCAN+U (U = 1.7 eV on Mn)", "program": "dft", "known_error": "In our tests on 74 crystals, none a known magnet or with a U, 83 quadrupole couplings lay typically 10% from the measured ones, but small ones can be far off, and in four salts with nearly degenerate d orbitals Fe's Mössbauer splittings were mostly 1.6 to 3 times too large."}, "notes": ["The gradients are for atoms at rest. Vzz is the tensor's principal value of largest size. A coupling is the size of eQVzz/h, for the isotope's tabulated quadrupole moment Q (Stone, IAEA, INDC(NDS)-0833, 2021).", "The gradients are those of the magnetic state, whose order, uneven filling of the orbitals or slight distortion can give a site a gradient or an asymmetry that the structure's symmetry forbids. Where it makes a site's atoms differ, the largest is given. An NQR line leaves out the hyperfine field of that order, which would split it.", "The remaining notes are on the crystal's structure and ground state.", "A real form can lie above another if it is made at high pressure or temperature. DFT can also misrank two forms, as r²SCAN puts rutile above anatase, and hcp Co above bcc.", "In our tests on oxides, the gap in r²SCAN with a U missed measured ones by 0.5 eV on average, and was about as often too wide as too narrow.", "r²SCAN+U can choose the wrong magnetic order, or give one to a crystal that really has none."], "caution": "The crystal's structure or ground state is in some doubt; see the notes after the results.", "values": {"sites": {"Zn": {"Vzz_1e21_V_per_m2": 0.41, "asymmetry": 0.0, "isotope": "67Zn", "quadrupole_coupling_size_MHz": 1.2, "highest_NQR_line_MHz": 0.359}, "Mn": {"Vzz_1e21_V_per_m2": -2.72, "asymmetry": 0.78, "Vzz_axis": "at 78° to its shortest bond (to O)", "isotope": "55Mn", "quadrupole_coupling_size_MHz": 21.7, "highest_NQR_line_MHz": 5.96}, "O": {"Vzz_1e21_V_per_m2": -4.23, "asymmetry": 0.49, "isotope": "17O", "quadrupole_coupling_size_MHz": 2.62, "highest_NQR_line_MHz": 0.752}}}, "structure": {"origin_choice": 2, "cell": {"a": 6.097, "c": 8.07}, "sites": [["Zn", "4a", 0, 0.25, 0.125], ["Mn", "8d", 0, 0, 0.5], ["O", "16f", 0.025, 0.0162, 0.7359]], "relaxed_in": "r²SCAN+U (U = 1.7 eV on Mn)", "starting_structure": "a calculated one from the Materials Project"}, "ground_state": {"method": "r²SCAN+U", "program": "dft", "energy_above_hull_meV_per_atom": 19, "magnetic_order": "antiferromagnetic"}, "notes_on_the_results": {"notes": ["By Löwdin's projections, Mn's d orbitals hold 5.05 electrons, and dxy + dx²−y² − (dxz + dyz)/2 − dz² is −0.36, with z along the axis of Vzz. These counts move charge from anions to cations, so they compare only between sites with like neighbours, and to about 0.03 electron. A positive imbalance makes Vzz more positive, but uneven p orbitals, which aren't counted, often outweigh it.", "The remaining notes are on the crystal's structure and ground state.", "The crystal lies 19 meV per atom above another structure of this formula, a measured one (COD 9012842) in space group I4_1/amd.", "The electrons with a U may settle in several states, and this is the lowest that a search found in this cell."]}, "run_times": {"this_property": ["r²SCAN+U single point with electric field gradients (14 atoms, 288 k-points, spin-polarised): 22 s on 16 vCPUs (AMD EPYC).", "r²SCAN+U single point (14 atoms, 288 k-points, spin-polarised): 31 s on 16 vCPUs (AMD EPYC).", "Together these used 14 vCPU-minutes."]}}